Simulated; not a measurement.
{"formula": "InGaP2", "space_group": "P-4m2", "property": "point defect", "of": {"defect": "Si on Ga's site"}, "method": {"name": "DD-RSH-CAM supercell at one k-point, with the atoms relaxed from where r²SCAN left them after a search in PBEsol, and corrected for its size, with r²SCAN's changes of energy in a larger supercell of 96 atoms", "program": "VASP 6.6.1, with our DFT code for the band gap and the permittivities, and pydefect 0.10.1 for the correction", "known_error": "Seventeen donors' levels were 0.19 eV from measured ones on average, but the six deeper than 0.1 eV were 0.4 off and the worst 1.7; those tests had no larger supercell and no relaxation in the hybrid."}, "notes": ["Charges from +1 to −1 were calculated, in a supercell of 48 atoms whose images lie 10.6 Å apart. There, at one mean-value k-point, away from Γ, VASP relaxed nine defect structures with PBEsol, and then, with r²SCAN, the best at each charge that the defect held. A relaxation stops, often at its first step in the second functional, once it is predicted to gain under 4 meV more in the first or 8 meV in the second, and that gain is counted. One that runs out of steps may have up to 50 meV left. The size correction (after Kumagai and Oba) uses a static permittivity of 12.2 to 12.3 by axis.", "A DX centre isn't ruled out, since the search has missed that deep state of charge −1 in other such donors. Only the nearest neighbours are listed, so longer bonds may be left out.", "A shallow level's depth isn't the hybrid's own, since the model takes its mass and permittivity from the study in r²SCAN.", "The remaining notes are on the crystal's structure and ground state.", "The gap in r²SCAN is typically 20 to 30% too narrow, by our tests."], "caution": "The crystal's structure or ground state is in some doubt; see the notes after the results.", "structure": {"cell": {"a": 4.002, "c": 5.718}, "sites": [["In", "1a", 0, 0, 0], ["Ga", "1c", 0.5, 0.5, 0.5], ["P", "2g", 0, 0.5, 0.2714]], "relaxed_in": "r²SCAN", "starting_structure": "an ordered model of a disordered alloy, made by putting other elements into a structure from the Materials Project or the Crystallography Open Database and relaxing it with the learned potential PET-OMat"}, "values": {"host_band_gap_eV": 1.82, "stable_charges": [1, 0], "transition_levels": [{"charges": "+1/0", "above_valence_band_eV": 1.81, "below_conduction_band_eV": 0.01, "kind": "shallow donor"}]}, "ground_state": {"method": "r²SCAN", "program": "our DFT code", "energy_above_hull_meV_per_atom": 29, "magnetic_order": "none"}, "notes_on_the_results": {"notes": ["VASP then relaxed the perfect cell and three of the defect's structures in DD-RSH-CAM, on the same lattice. The perfect cell's atoms moved by up to 0.02 Å, which gained 0.01 eV, and the defect's structures were given the same moves beforehand. The valence-band top is the perfect cell's highest level, moved by r²SCAN's step from its k-point to the true top. The gap of 1.82 eV is DD-RSH-CAM's by our DFT code on r²SCAN's structure, plus the 0.01 eV by which relaxing widened it at the cell's k-point. DD-RSH-CAM's share of exact exchange falls from 100% at short range to 10% at long range, which is the inverse of the crystal's electronic permittivity, and is half way between at 0.4 Å.", "With r²SCAN, VASP also relaxed the states that are stable or nearly so in a larger supercell, of 96 atoms whose images lie 14.0 Å apart, and corrected them likewise. That changed their energies by 0.00 eV at +1 and +0.11 eV at 0. DD-RSH-CAM wasn't run in that cell, and its energies at those charges are given the same changes.", "As the Fermi level rises through the gap, the defect's charge goes from +1 to 0. (+1/0) is shallow: no deeper state of its electron was found, and a hydrogen-like model with a calculated band mass of 0.13 free-electron masses binds it by roughly 0.012 eV. No negative state was found to be stable in the gap (though the crossing (+1/−1) lies only 0.33 eV inside the conduction band).", "Counting from the valence-band top, the study from r²SCAN's energies, in HSE06's gap of 1.8 eV, has (+1/0) shallow, about 0.012 eV from the conduction-band bottom by a hydrogen-like model.", "At a charge of +1, it has 4 P at 2.29 Å, where Ga had 4 P at 2.39 Å.", "The defect's own relaxation in DD-RSH-CAM gained 0.01 eV at +1, 0.01 eV at 0 and 0.01 eV at −1.", "The remaining notes are on the crystal's structure and ground state.", "Another structure of this formula, one from Alexandria in space group I-42d, lies 17 meV per atom below the crystal."]}, "run_times": {"this_property": ["Our DFT code, r²SCAN DFPT permittivity and Born charges with their ground state (4 atoms, 256 k-points, 864-point k-mesh for the density and further k-points of its own for the field's response): 60 s on 4 vCPUs (AMD EPYC).", "Our DFT code, RPA@r²SCAN dielectric matrix at one q-point with its ground state (4 atoms, 4 k-points, 822 empty bands, 150 eV screening cutoff): 6 s on 4 vCPUs (AMD EPYC).", "Our DFT code, DD-RSH-CAM single point (4 atoms, 245 k-points): 14 s on 16 vCPUs (AMD EPYC).", "Our DFT code, DD-RSH-CAM's screened stand-in single point with band energies (4 atoms, 245 k-points, bands at 1 k-point): 24 s on 16 vCPUs (AMD EPYC).", "Our DFT code, r²SCAN single point (4 atoms, 96 k-points): 8 s on 4 vCPUs (Intel Xeon Platinum 8488C).", "Our DFT code, HSE06 single point with band energies (4 atoms, 245 k-points, bands at 1 k-point): 27 s on 16 vCPUs (AMD EPYC).", "Our DFT code, r²SCAN single point with band energies (4 atoms, 245 k-points, bands at 4 k-points): 6 s on 4 vCPUs (AMD EPYC).", "Our DFT code, r²SCAN DFPT Γ-point phonons, permittivity and Born charges with their ground state (4 atoms, 256 k-points, 864-point k-mesh for the density and further k-points of its own for the field's response): 58 s on 4 vCPUs (Intel Xeon 6975P-C).", "pydefect, finite-size charge corrections, 13 runs: 2 s each on 4 vCPUs (AMD EPYC), summing to 26 s.", "Its runs, timed or not, include those on the perfect crystal, and the semilocal search for the defect's structures."]}}